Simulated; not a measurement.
{"formula": "TiAl3", "space_group": "P6_3/mmc", "property": "phonon-limited electrical resistivity", "method": {"name": "Harmonic phonons and their coupling to the electrons by linear response in r²SCAN, without spin–orbit coupling, and then the Boltzmann equation, whose result our own script scales to the converged plasma energy", "program": "dft", "known_error": "In our tests it gave 0.35 to 1.6 times the measured resistivities of 37 compounds, and typically 0.85 times."}, "notes": ["The mesh of phonons stands for a supercell 11 Å wide. The electrons' smearing of 0.4 eV, with which the phonons were calculated, can hide a weak charge-density wave. For the sums over the Fermi surface, the phonons and their coupling were interpolated onto a much denser mesh.", "The resistivity that is given without an axis is the inverse of the conductivity's mean over directions, the mean free path is a mean too, and the plasma energy a root mean square.", "In our tests on 20 superconductors, λ in r²SCAN was typically 1.5 times the value inferred from experiment."], "caution": "Some of these results are doubtful; see the notes after them.", "structure": {"cell": {"a": 5.545, "c": 4.681}, "sites": [["Ti", "2c", "1/3", "2/3", 0.25], ["Al", "6h", 0.8345, 0.669, 0.25]], "relaxed_in": "r²SCAN", "starting_structure": "a calculated one from the Open Quantum Materials Database"}, "values": {"resistivity_300K_microohm_cm": 23, "resistivity_by_axis_300K_microohm_cm": {"a": 25, "c": 20}, "resistivity_rise_300K_percent_per_K": 0.4, "resistivity_77K_microohm_cm": 2.2, "resistivity_of_8nm_wire_along_best_of_three_axes_300K_microohm_cm": 26, "current_weighted_mean_free_path_300K_nm": 5.9, "drude_lifetime_300K_fs": 10, "electronic_thermal_conductivity_by_wiedemann_franz_300K_W_per_m_K": 32, "plasma_energy_eV": 4.5, "plasma_energy_by_axis_eV": {"a": 4.5, "c": 4.6}, "root_mean_square_fermi_speed_1e6_m_per_s": 0.48, "states_of_both_spins_at_fermi_level_per_eV_per_atom": 0.54, "electron_phonon_coupling_lambda": 0.42, "transport_electron_phonon_coupling": 0.44, "phonon_energy_below_which_half_of_the_transport_coupling_lies_meV": 26, "phonon_energy_below_which_half_of_the_resistivity_at_77K_lies_meV": 21}, "measured": ["Measured on TiAl3 (phase not stated): resistivity 16.5 μΩ cm (fused sample)."], "ground_state": {"method": "r²SCAN", "program": "dft", "energy_above_hull_meV_per_atom": 90, "magnetic_order": "none"}, "notes_on_the_results": {"notes": ["In μΩ cm, the resistivity is 1207 times the transport coupling, λ_tr, over the square of the plasma energy in eV, times 0.90 for how fully 300 K excites the phonons, and times 0.97 for the rest: the current favours the states that scatter least, and the bands change within kT of the Fermi level. The rise with temperature and the value at 77 K are by Ziman's formula, which at 77 K lay 10 to 80% above the full Boltzmann equation in our tests.", "The wire is a square one along c, the best of three directions at right angles, whose walls scatter every electron diffusely. Wires in other directions may differ: in our two tests on cubic metals, they gave up to 7% more in NiAl, and about twice as much in ReO₃.", "The mean free path isn't scaled to the converged plasma energy, and its convergence with the mesh for the Fermi surface wasn't checked. With an eighth of the points on the mesh for the Fermi surface, the resistivity comes out within 1%, and the wire's differs by under 1%. The full mesh's density of states is within 3% of the converged one. The phonons' own mesh wasn't refined. At q = (0, 0, 0.5) and q = (0.5, 0, 0.5) in the reciprocal axes of the cell that is given, where a distortion would double the primitive cell, the phonons are merely interpolated, so an instability there could be missed.", "The remaining notes are on the crystal's structure and ground state.", "The crystal lies 90 meV per atom above another structure of this formula, in space group I4/mmm."]}, "run_times": {"this_property": ["r²SCAN single point, 2 runs (8 atoms): 6 s (80 k-points) and 10 s (891 k-points) on 4 vCPUs (Intel Xeon).", "r²SCAN relaxation (8 atoms, 392 k-points, 4 steps): 10 s on 4 vCPUs (Intel Xeon).", "r²SCAN DFPT electron–phonon coupling with its ground state, Boltzmann resistivity and Eliashberg equations (8 atoms, 324 k-points, 12-point q-mesh, 6,144-point fine k- and q-mesh): 7.9 min on 16 vCPUs (AMD EPYC).", "Together these used 2.1 vCPU-hours."]}}